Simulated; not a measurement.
{"formula": "MgGe2O5", "space_group": "P-1", "property": "point defect", "of": {"defect": "O vacancy", "site": ["O", "2i", 0.1215, 0.9542, 0.2504]}, "method": {"name": "HSE06 supercell at one k-point, with the atoms held where r²SCAN left them after a search in PBEsol, and corrected for its size", "program": "VASP 6.6.1, with our DFT code for the band gap and the permittivities, and pydefect 0.10.1 for the correction", "known_error": "Seven anion vacancies' levels were 0.5 eV from measured ones on average."}, "notes": ["The remaining notes are on the crystal's structure and ground state.", "The gap in r²SCAN is typically 20 to 30% too narrow, by our tests."], "caution": "Some of these results are doubtful; see the notes after them.", "values": {"host_band_gap_eV": 4.66, "stable_charges": [2, 0, -1, -2], "transition_levels": [{"charges": "+2/0", "above_valence_band_eV": 3.03, "below_conduction_band_eV": 1.64}, {"charges": "0/-1", "above_valence_band_eV": 4.6, "below_conduction_band_eV": 0.06}, {"charges": "-1/-2", "above_valence_band_eV": 4.65, "below_conduction_band_eV": 0.01}]}, "structure": {"cell": {"a": 5.081, "b": 5.491, "c": 6.727, "alpha": 105.87, "beta": 97.64, "gamma": 111.55}, "sites": [["Mg", "2i", 0.3628, 0.7321, 0.2604], ["Ge", "1a", 0, 0, 0], ["Ge", "1b", 0, 0, 0.5], ["Ge", "2i", 0.3083, 0.678, 0.7593], ["O", "2i", 0.0087, 0.356, 0.1507], ["O", "2i", 0.1215, 0.9542, 0.2504], ["O", "2i", 0.2847, 0.8559, 0.5776], ["O", "2i", 0.3122, 0.359, 0.6218], ["O", "2i", 0.408, 0.1965, 0.0045]], "relaxed_in": "r²SCAN", "starting_structure": "a guess, made by putting other elements into another crystal's structure, and relaxing or resizing it with learned potentials"}, "ground_state": {"method": "r²SCAN", "program": "our DFT code", "energy_above_hull_meV_per_atom": 33, "magnetic_order": "none"}, "notes_on_the_results": {"notes": ["Charges from +2 to −2 were calculated, in a supercell of 80 atoms whose images lie 9.6 Å apart. There, at one mean-value k-point, away from Γ, VASP relaxed 15 defect structures with PBEsol, and then, with r²SCAN, the best at each charge that the defect held. A relaxation stops, often at its first step in the second functional, once it is predicted to gain under 4 meV more in the first or 8 meV in the second, and that gain is counted. One that runs out of steps may have up to 50 meV left. The size correction (after Kumagai and Oba) uses a static permittivity of 10.5 to 12.9 by axis. Of three sites it is on the one that is lowest at a charge of +2, by 0.25 and 0.36 eV in PBEsol. Its other charges were started only there, and on another site its levels may differ. Of the five sites that O has, only three were calculated.", "VASP then ran HSE06 on five of the defect's structures and on the perfect cell, with the atoms held. Those are the states that were stable in r²SCAN or might become so, and the hybrid hasn't tested any other charge. The valence-band top is the perfect cell's highest level, moved by r²SCAN's step from its k-point to the true top, and the gap of 4.7 eV is HSE06's by our DFT code.", "As the Fermi level rises through the gap, the defect's charge goes from +2 to 0, then −1, then −2. (+2/0) lies 3.03 eV above the valence-band top and 1.64 eV below the conduction-band bottom. It takes more than one electron at once (negative U), and there the charge +1 lies 0.15 eV higher. (0/−1) lies 4.60 eV above the valence-band top and 0.06 eV below the conduction-band bottom. (−1/−2) lies 4.65 eV above the valence-band top and 0.01 eV below the conduction-band bottom.", "Counting from the valence-band top, the study from r²SCAN's energies, in the same gap, has (+2/0) at 2.94 eV; (0/−1) at 4.55 eV.", "At a charge of +2, its 2 nearest Ge (at first 1.84 Å away) move about 0.25 Å outwards, and its nearest Mg (at first 2.03 Å away) moves about 0.2 Å outwards. At a charge of 0, its 2 nearest Ge (at first 1.84 Å away) move about 0.15 Å inwards, and its nearest Mg (at first 2.03 Å away) moves about 0.1 Å outwards. At a charge of −1, with one unpaired electron and 48% of the atoms' spin on two Ge, its 2 nearest Ge (at first 1.84 Å away) move about 0.15 Å inwards, and its nearest Mg (at first 2.03 Å away) moves about 0.05 Å outwards. At a charge of −2, its 2 nearest Ge (at first 1.84 Å away) move about 0.15 Å inwards, and its nearest Mg (at first 2.03 Å away) moves by under 0.05 Å on average.", "That near the conduction-band bottom, and at so high a charge, (−1/−2) may not lie in the gap at all, given the error of the correction for the cell's size.", "The charge −1 is stable by only 0.03 eV, which is within this method's error, so it may not be stable at all. HSE06 often makes so wide a gap too narrow, by a few tenths of an eV or, in the widest, by over 2 eV, so levels may lie further from one edge or both than is given, and one just inside the true gap may be missed.", "The remaining notes are on the crystal's structure and ground state.", "Learned potentials relaxed some other structures of this formula and put them higher, and DFT didn't calculate them, so one may still be lower."]}, "run_times": {"this_property": ["Our DFT code, r²SCAN single point (16 atoms, 60 k-points): 7 s on 4 vCPUs (AMD EPYC).", "Our DFT code, HSE06 single point with band energies (16 atoms, 48 k-points, bands at 1 k-point): 63 s on 16 vCPUs (AMD EPYC).", "Our DFT code, r²SCAN single point with band energies (16 atoms, 120 k-points, bands at 4 k-points): 7 s on 16 vCPUs (AMD EPYC).", "Our DFT code, r²SCAN DFPT Γ-point phonons, permittivity and Born charges with their ground state (16 atoms, 60 k-points, further k-points of its own for the field's response): 37 s on 16 vCPUs (AMD EPYC).", "pydefect, finite-size charge corrections, 20 runs: 2 to 3 s each on 4 vCPUs, summing to 50 s.", "Its runs, timed or not, include those on the perfect crystal, and the semilocal search for the defect's structures."]}}